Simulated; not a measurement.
{"formula": "Zr8C4O3", "space_group": "C2/m", "property": "relaxed structure and formation energy", "method": {"name": "r²SCAN", "program": "dft", "known_error": "On compounds other than oxides and halides in our tests, it missed measured formation enthalpies by 0.06 eV per atom and volumes by 1.6% on average. Its competing phases and elements may have used one too. Put on one zero, their energies agreed within 0.13 meV per atom in nine of ten, but about one magnetic run in fifty ended in another state."}, "notes": ["A learned potential took the relaxation's first steps, and DFT finished it. No distortion of lower symmetry was looked for, except any that an order of spins or orbitals brings, so the crystal may be unstable against one.", "The hull is built from a list of measured and predicted phases of these elements, in the same method. Most of those were relaxed by a learned potential and then loosely by DFT, which in a few left the potential's cell as it was.", "In our tests the cohesive energies of 22 transition metals missed by 0.4 eV per atom on average, and a compound carries its elements' errors in proportion.", "The states at the Fermi level are averaged over about 0.1 eV.", "A label such as Zr1 counts that element's sites, in the structure's order.", "The formation energy is relative to ω-Zr (lower in r²SCAN than its usual form), graphite and O₂ molecules.", "Our list of phases has no other structure of this formula, so none was compared."], "structure": {"cell": {"a": 9.28, "b": 9.328, "c": 6.559, "beta": 134.75}, "sites": [["Zr", "4g", 0, 0.2428, 0], ["Zr", "4h", 0, 0.2594, 0.5], ["Zr", "4i", 0.2472, 0, 0.0016], ["Zr", "4i", 0.2476, 0, 0.4841], ["C", "2a", 0, 0, 0], ["C", "2d", 0, 0.5, 0.5], ["C", "4e", 0.25, 0.25, 0], ["O", "2c", 0, 0, 0.5], ["O", "4f", 0.25, 0.25, 0.5]], "relaxed_in": "r²SCAN", "before_relaxation": {"source": "a calculated one from the Alexandria database", "space_group": "C2/m", "cell": {"a": 9.34, "b": 9.379, "c": 6.597, "beta": 134.81}, "sites": [["Zr", "4g", 0, 0.243, 0], ["Zr", "4h", 0, 0.2595, 0.5], ["Zr", "4i", 0.2467, 0, 0.0013], ["Zr", "4i", 0.2481, 0, 0.4842], ["C", "2a", 0, 0, 0], ["C", "2d", 0, 0.5, 0.5], ["C", "4e", 0.25, 0.25, 0], ["O", "2c", 0, 0, 0.5], ["O", "4f", 0.25, 0.25, 0.5]]}}, "values": {"formation_energy_eV_per_atom": -1.718, "energy_above_hull_meV_per_atom": 50, "cohesive_energy_eV_per_atom": 7.35, "band_gap_eV": 0.0, "states_at_fermi_level_per_eV_per_atom": 0.34, "unenhanced_sommerfeld_coefficient_mJ_per_K2_per_mol_of_atoms": 0.8, "density_g_per_cm3": 6.8, "volume_Å3_per_atom": 13.44, "magnetic_order": "none", "dimensions_of_bonding": 3, "is_polar": false, "nearest_neighbours_Å": {"Zr–C": 2.24, "Zr–O": 2.32}, "neighbours": {"Zr1": "3 C (1 at 2.27 and 2 at 2.32 Å), 2 O at 2.33 Å and 12 Zr at 3.20 to 3.40 Å", "Zr2": "3 C (1 at 2.24 and 2 at 2.33 Å) and 3 O (2 at 2.32 and 1 at 2.42 Å) [ZrC₃O₃ octahedron]", "Zr3": "4 C (1 at 2.29, 1 at 2.32 and 2 at 2.33 Å), 1 O at 2.34 Å and 12 Zr at 3.16 to 3.40 Å", "Zr4": "2 C at 2.26 and 2.27 Å, 3 O (2 at 2.33 and 1 at 2.37 Å) and 12 Zr at 3.16 to 3.40 Å", "C1 and C2": "6 Zr at 2.24 to 2.32 Å", "C3": "6 Zr (2 at 2.32 and 4 at 2.33 Å)", "O1": "6 Zr (2 at 2.34, 2 at 2.37 and 2 at 2.42 Å)", "O2": "6 Zr (2 at 2.32 and 4 at 2.33 Å)"}, "lowest_mixture_of_other_formulas": [{"formula": "Zr6C3O2", "space_group": "C2/m", "share_of_atoms": 0.88, "formation_energy_eV_per_atom": -1.685, "structure_is_from": "Alexandria"}, {"formula": "Zr3C2O", "space_group": "C2/m", "share_of_atoms": 0.08, "formation_energy_eV_per_atom": -1.69, "structure_is_by_analogy": true}, {"formula": "ZrO2", "space_group": "P2_1/c", "share_of_atoms": 0.04, "formation_energy_eV_per_atom": -3.742, "structure_is_from": "the Materials Project"}], "energy_above_that_mixture_meV_per_atom": 50}, "notes_on_the_results": {"notes": ["The relaxed crystal is itself among the listed phases, one from Alexandria.", "No lower state came from starting with parallel spins."]}, "run_times": {"relaxation_and_ground_state": ["The learned potential PET-MAD, first guess at the structure, which DFT may not use (15 atoms): 13 s on 4 vCPUs (AMD EPYC).", "r²SCAN single point, 2 runs (15 atoms): 14 s (180 k-points, light settings) and 16 s (48 k-points, spin-polarised) on 4 vCPUs (AMD EPYC).", "r²SCAN single point, 3 runs (15 atoms): from 7 s (180 k-points, spin-polarised, light settings) to 12 s (432 k-points) on 16 vCPUs, summing to 31 s.", "r²SCAN relaxation, 2 runs (15 atoms, 4 steps): 14 s (192 k-points) and 19 s (432 k-points) on 16 vCPUs.", "r²SCAN single point with band energies (15 atoms, 6×6×6 k-mesh, bands at 282 k-points): 18 s on 16 vCPUs (Intel Xeon).", "Together these used 25 vCPU-minutes."]}}